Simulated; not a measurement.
{"formula": "PrRu3B2", "space_group": "P6/mmm", "property": "orbital make-up of the electronic states", "method": {"name": "r²SCAN, with Löwdin's projections of the states", "program": "our DFT code", "known_error": "In our tests on 61 crystals, our DFT code and VASP agreed within 0.05 eV on a centre and 1 point on a share nine times in ten, but another choice of orbitals often changes a share by 10 to 60% of itself, and typically moves a centre by 0.1 eV, or by 0.3 for an early metal's d and 0.7 for a metal's p."}, "notes": ["Our DFT code projects the states on free atoms' orbitals, made orthogonal by Löwdin's method, and our own script averages over energy, so counts and shares are approximate.", "A shell's centre is the mean energy of the middle 80% of its filled states, over all its element's atoms, and its marks are the means around their 10% and 90% points. Its count includes its share of the bonds, so a formally empty shell has one too.", "Energies are from the Fermi level, and states are counted down to −12 eV, or −17 for Pr 5d and B 2p. A shell may have gaps between its marks, so its centre is a mean and needn't be a level. Weight in a distant band can pull a mark far out, and the centre too.", "Densities of states are of both spins, and are converged to about 5%, except beside narrow peaks and in dips. Those at the Fermi level are averaged over about 0.1 eV, so beside a steep edge they take in its tail.", "The rest of the states lies in shells that aren't named, such as most elements' outer s, or in no orbital, as between the atoms. Most metals' empty p shells aren't projected on, so their neighbours' counts and shares take in part of that weight.", "The d shell of Pr is wide enough to take in part of the neighbours' states, so its weight in the filled states and at the Fermi level can be too high.", "The remaining notes are on the crystal's structure and ground state.", "Pr is calculated as trivalent, with its 4f electrons held in the core, so their moment and levels are left out. Its PAW file is pslibrary's, regenerated with an added f projector that was set by agreement with VASP."], "structure": {"cell": {"a": 5.555, "c": 3.034}, "sites": [["Pr", "1a", 0, 0, 0], ["Ru", "3g", 0.5, 0, 0.5], ["B", "2c", "1/3", "2/3", 0]], "relaxed_in": "r²SCAN", "starting_structure": "a measured one from the Crystallography Open Database"}, "values": {"filled_shells": {"Pr 5d": {"electrons_per_atom": 2.1, "centre_eV": -2.45, "lower_mark_eV": -5.7, "upper_mark_eV": -0.7}, "Ru 4d": {"electrons_per_atom": 7.2, "centre_eV": -2.46, "lower_mark_eV": -5.5, "upper_mark_eV": -0.5}, "B 2p": {"electrons_per_atom": 2.3, "centre_eV": -3.69, "lower_mark_eV": -5.7, "upper_mark_eV": -1.2}}, "states_at_the_fermi_level_per_eV_per_atom": 0.61, "mean_states_per_eV_per_atom_in_ranges_from_the_fermi_level": {"−1.5 to 0 eV": 1.05, "−0.3 to 0 eV": 0.75, "0 to 0.3 eV": 0.63, "0 to 1.5 eV": 0.38}, "shares_at_the_fermi_level_percent": {"Ru 4d": 83, "B 2p": 8, "Pr 5d": 5, "the rest": 4}, "states_at_the_fermi_level_per_eV_per_atom_of_its_element": {"Pr 5d": 0.17, "Ru 4d": 1.01, "B 2p": 0.15}}, "ground_state": {"method": "r²SCAN", "program": "our DFT code", "energy_above_hull_meV_per_atom": 52, "magnetic_order_without_4f_moments": "none"}, "notes_on_the_results": {"notes": ["Within 1.5 eV of the Fermi level the density of states, per eV and atom and averaged over about 0.1 eV, is highest (1.47) at −0.80 eV. It stays above half of that from −1.78 to −0.12 eV, which reaches beyond those 1.5 eV. Within 1.5 eV of the Fermi level it is lowest (0.23) at +1.05 eV."]}, "run_times": {"this_property": ["Our DFT code, r²SCAN single point with density of states (6 atoms, 768 k-points, 4,312-point k-mesh for the density of states): 27 s on 4 vCPUs (AMD EPYC)."]}}